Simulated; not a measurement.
{"formula": "Y2CdGe2", "space_group": "P4/mbm", "property": "orbital make-up of the electronic states", "method": {"name": "r²SCAN, with Löwdin's projections of the states", "program": "our DFT code", "known_error": "In our tests on 61 crystals, our DFT code and VASP agreed within 0.05 eV on a centre and 1 point on a share nine times in ten, but another choice of orbitals often changes a share by 10 to 60% of itself, and typically moves a centre by 0.1 eV, or by 0.3 for an early metal's d and 0.7 for a metal's p."}, "notes": ["Our DFT code projects the states on free atoms' orbitals, made orthogonal by Löwdin's method, and our own script averages over energy, so counts and shares are approximate.", "A shell's centre is the mean energy of the middle 80% of its filled states, over all its element's atoms, and its marks are the means around their 10% and 90% points. Its count includes its share of the bonds, so a formally empty shell has one too.", "In our tests against measurement (in arXiv:1505.05245 and arXiv:2007.11150), r²SCAN put the d states of Zn and Cd 1.6 to 3.2 eV too high.", "Energies are from the Fermi level, and states are counted down to −17 eV. A shell may have gaps between its marks, so its centre is a mean and needn't be a level. Weight in a distant band can pull a mark far out, and the centre too.", "Densities of states are of both spins, and are converged to about 5%, except beside narrow peaks and in dips. Those at the Fermi level are averaged over about 0.1 eV, so beside a steep edge they take in its tail.", "The rest of the states lies in shells that aren't named, such as most elements' outer s, or in no orbital, as between the atoms. Most metals' empty p shells aren't projected on, so their neighbours' counts and shares take in part of that weight.", "The d shell of Y is wide enough to take in part of the neighbours' states, so its weight in the filled states and at the Fermi level can be too high."], "values": {"filled_shells": {"Y 4d": {"electrons_per_atom": 2.2, "centre_eV": -2.33, "lower_mark_eV": -7.4, "upper_mark_eV": -0.5}, "Cd 4d": {"electrons_per_atom": 9.9, "centre_eV": -9.22, "lower_mark_eV": -9.5, "upper_mark_eV": -8.9}, "Ge 4s": {"electrons_per_atom": 1.4, "centre_eV": -8.96, "lower_mark_eV": -10.7, "upper_mark_eV": -5.2}, "Ge 4p": {"electrons_per_atom": 3.2, "centre_eV": -2.88, "lower_mark_eV": -6.1, "upper_mark_eV": -1.1}}, "states_at_the_fermi_level_per_eV_per_atom": 0.29, "mean_states_per_eV_per_atom_in_ranges_from_the_fermi_level": {"−1.5 to 0 eV": 0.45, "−0.3 to 0 eV": 0.26, "0 to 0.3 eV": 0.27, "0 to 1.5 eV": 0.43}, "shares_at_the_fermi_level_percent": {"Y 4d": 70, "Ge 4p": 20, "Cd 4d": 1, "the rest": 9}, "states_at_the_fermi_level_per_eV_per_atom_of_its_element": {"Y 4d": 0.5, "Cd 4d": 0.012, "Ge 4s": 0.004, "Ge 4p": 0.14}}, "structure": {"cell": {"a": 7.296, "c": 4.198}, "sites": [["Y", "4g", 0.1789, 0.6789, 0], ["Cd", "2b", 0, 0, 0.5], ["Ge", "4h", 0.379, 0.879, 0.5]], "relaxed_in": "r²SCAN", "starting_structure": "a calculated one from the Materials Project"}, "ground_state": {"method": "r²SCAN", "program": "our DFT code", "energy_above_hull_meV_per_atom": 0, "magnetic_order": "none"}, "notes_on_the_results": {"notes": ["Within 1.5 eV of the Fermi level the density of states, per eV and atom and averaged over about 0.1 eV, is highest (0.91) at the upper end of that range. Within 1.5 eV of the Fermi level it is lowest (0.22) at +0.35 eV."]}, "run_times": {"this_property": ["Our DFT code, r²SCAN single point with density of states (10 atoms, 225 k-points, 1,296-point k-mesh for the density of states): 16 s on 16 vCPUs (AMD EPYC)."]}}